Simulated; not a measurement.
{"formula": "CrN", "space_group": "P6_3/mmc", "property": "phonon-limited electrical resistivity", "method": {"name": "An attempt at harmonic phonons and their coupling to each spin's electrons by linear response in PBEsol, without spin–orbit coupling", "program": "dft", "known_error": "It leaves out magnons and disorder of the spins, and in our tests it gave 0.24 to 0.79 times the measured resistivities of seven magnets that are ordered at 300 K, and Fe's current a polarisation of 21%, against 77% measured in a film (arXiv:2412.20531)."}, "notes": ["It's in PBEsol since we don't run r²SCAN's linear response on magnets.", "The remaining notes are on the crystal's structure and ground state.", "r²SCAN can give a metal moments that are too large, or that the real one lacks, and can choose the wrong order."], "caution": "The crystal's structure or ground state is in some doubt; see the notes after the results.", "values": {"resistivity_300K_microohm_cm": null}, "structure": {"cell": {"a": 2.819, "c": 10.211}, "sites": [["Cr", "2a", 0, 0, 0], ["Cr", "2b", 0, 0, 0.25], ["N", "4f", "1/3", "2/3", 0.1231]], "relaxed_in": "r²SCAN", "starting_structure": "a guess, made by putting other elements into another crystal's structure, and relaxing or resizing it with learned potentials"}, "ground_state": {"method": "r²SCAN", "program": "dft", "energy_above_hull_meV_per_atom": 223, "magnetic_order": "antiferromagnetic"}, "notes_on_the_results": {"notes": ["No value is given. PBEsol loses its moments, so the response would be of another state than the ground state's. Either state may be the real one.", "The remaining notes are on the crystal's structure and ground state.", "The crystal lies 223 meV per atom above another structure of this formula, a measured one (COD 9016422) in space group Fm-3m.", "In its magnetic order, a distortion strains the crystal by up to 2.6% and shifts atoms by up to 0.04 Å, which is averaged out in the structure that is given.", "The ground state's bands, in r²SCAN, touch or overlap only slightly, and that functional can close a real gap."]}, "run_times": {"this_property": ["PBEsol single point, 2 runs (16 atoms): 9 s (64 k-points, spin-polarised) and 19 s (720 k-points) on 4 vCPUs (AMD EPYC).", "PBEsol single point (16 atoms, 720 k-points, spin-polarised): 16 s on 16 vCPUs (AMD EPYC).", "PBEsol relaxation, 2 runs (16 atoms): 12 s (324 k-points, 5 steps) and 15 s (264 k-points, spin-polarised, 8 steps) on 16 vCPUs (AMD EPYC).", "Together these used 13 vCPU-minutes."]}}